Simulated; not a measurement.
{"formula": "CdS", "space_group": "P6_3mc", "property": "the gap's shift by zero-point motion and by warming, and its slope", "method": {"name": "the gap with temperature, starting from the crystal as relaxed in r²SCAN+rVV10", "program": "VASP 6.6.1; our DFT code; the learned potential PET-OMAD; the learned potential PET-MAD", "settings": {"functional": "r2SCAN"}, "run_in": "r²SCAN", "by_quantity": ["band gap: r²SCAN+rVV10's gap plus its shift to 300 K, by r²SCAN's harmonic phonons, and in part a learned potential's expansion of a structure that it relaxed and DFT didn't", "slope of the gap with temperature, zero-point shift of the gap: r²SCAN's harmonic phonons, and in part a learned potential's expansion of a structure that it relaxed and DFT didn't"], "in_general": "Second-order perturbation theory (Allen, Heine and Cardona, non-adiabatic) shifts the ground state's band edges by PBEsol's or r²SCAN's harmonic phonons, corrected for long polar waves. Thermal expansion comes from a learned potential, which relaxes the crystal itself, and its effect from the ground state's method. Anharmonicity, spin–orbit coupling and excitons are omitted. PBE's zero-point shifts mostly lie within 25% of measured ones (Miglio and others, 2020), and slopes are usually too gentle. A run that names no functional takes r²SCAN where the tool allows that for the crystal, and otherwise PBEsol. In our tests on 15 crystals, r²SCAN's zero-point shifts were 40% over measured ones at the median. PBEsol's shifts are ABINIT's or Quantum ESPRESSO 7.5's, with our own pseudopotentials. r²SCAN's are VASP's, from displaced supercells. Our scripts join the sums and work out α, the expansion, supercells' force constants and, outside ABINIT, the longest waves."}, "caution": "Some of these results are doubtful; see the notes after them.", "values": {"zero-point_shift_of_the_gap_with_r²SCAN's_phonons_in_meV": -98, "shift_of_the_gap_at_300_K_from_the_static_crystal's_with_r²SCAN's_phonons_in_meV": -211, "change_of_the_gap_with_temperature_near_300_K_with_r²SCAN's_phonons_in_meV/K": -0.517, "change_of_the_gap_with_temperature_near_300_K_at_a_fixed_lattice_with_r²SCAN's_phonons_in_meV/K": -0.486, "zero-point_shift_of_the_gap_at_a_fixed_lattice_with_r²SCAN's_phonons_in_meV": -87, "shift_of_the_gap_at_300_K_at_a_fixed_lattice_with_r²SCAN's_phonons_in_meV": -197, "band_gap_at_300_K_with_r²SCAN's_phonons_in_eV": 1.4, "Fröhlich_coupling_α_of_the_more_strongly_coupled_carrier_with_r²SCAN's_phonons": 1.3}, "structure": {"cell": {"a": 4.146, "c": 6.731}, "sites": [["Cd", "2b", "1/3", "2/3", 0], ["S", "2b", "1/3", "2/3", 0.3773]], "relaxed_in": "r²SCAN+rVV10", "starting_structure": "a measured one from the Crystallography Open Database"}, "notes_on_the_results": {"notes": ["The gap with temperature, by the non-adiabatic theory of Allen, Heine and Cardona in VASP, with r²SCAN's electrons and harmonic phonons in the ground state's own cell. Between the ground state's band edges this calculation has a gap of 1.65 eV.", "At a fixed lattice, zero-point motion moves the valence edge (at Γ) by +52 meV and the conduction edge (at Γ) by −36, and so the gap by −87. At 300 K these are +104, −93 and −197 meV.", "For comparison, the long-range field of polar phonons alone would bind a hole by 47 meV (α = 1.3, with ⟨√m⟩² = 0.86 electron masses), and an electron by 20 meV (α = 0.55, with ⟨√m⟩² = 0.16 electron masses). That is Fröhlich's αħω, with ε∞ = 5.4, ε₀ = 8.8 and a mean polar phonon of 37 meV. The Born charges and ε∞ are by perturbation theory in our DFT code, with r²SCAN.", "The phonons' mean energy is 22 meV. The atoms' root mean square displacements along one axis at 0 and 300 K are, in pm: S 5.4 and 12.5; Cd 4.7 and 13.9.", "The thermal expansion is by the quasi-harmonic approximation to first order, in the learned potential PET-OMAD, on a structure that the potential relaxed and DFT didn't. Put on the ground state's own cell, it changes the volume by +0.44% at 0 K and +0.51% at 300 K, by which temperature it has changed a by +0.15% and c by +0.21%. In r²SCAN+rVV10 that moves the gap by −11 and −14 meV, with a slope of −0.031 meV/K near 300 K. A second learned potential, PET-MAD, gives its own expansion, likewise of a structure that it relaxed, by which the gap in r²SCAN+rVV10 moves by −8 and −6 meV, with a slope of −0.007 meV/K. Such potentials' expansions are typically 10 to 20% off measurement, and they often err on which axis expands more.", "In all, the gap lies −98 meV from the static crystal's at 0 K, and −211 meV at 300 K. Near 300 K it changes by −0.517 meV/K: −0.486 by vibrations and −0.031 by expansion. With r²SCAN+rVV10's static gap of 1.61 eV, that leaves 1.40 eV at 300 K.", "The phonons were calculated in one supercell, of 72 atoms and with one wave vector for its electrons, and interpolated to a mesh of 28×28×18, with a correction for longer polar waves. Halving that mesh moves the shifts at 0 and 300 K by 10 and 6 meV, and the slope by 0.07 meV/K. The sum's broadening, of 20 meV, makes the polar phonons' part of the slope a tenth or two too steep. The interpolation has the atoms' dipoles but not their quadrupoles, which overstates the piezoelectric coupling to sound, and can steepen the gap's fall by a few hundredths of a meV/K."], "on_the_method": {"caveats": ["A second learned potential, PET-MAD, gives its own expansion, likewise of a structure that it relaxed, by which the gap in r²SCAN+rVV10 moves by −8 and −6 meV, with a slope of −0.007 meV/K. Such potentials' expansions are typically 10 to 20% off measurement, and they often err on which axis expands more."]}}, "run_times": {"this_calculation": ["Our DFT code, r²SCAN single point (4 atoms, 196 k-points): 3 s on 4 vCPUs (Intel Xeon).", "Our DFT code, r²SCAN DFPT permittivity and Born charges with their ground state (4 atoms, 196 k-points, 600-point k-mesh for the field's response in a reduced basis): 86 s on 4 vCPUs (Intel Xeon).", "The learned potential PET-OMAD, relaxation, and quasi-harmonic phonons in supercells (4-atom unit cell): 63 s on 4 vCPUs (AMD EPYC).", "Our DFT code, r²SCAN+rVV10 single point, 7 runs (4 atoms, 486 k-points): 5 to 6 s each on 4 vCPUs (Intel Xeon), summing to 39 s.", "Our DFT code, r²SCAN+rVV10 single point with band energies, 7 runs (4 atoms, 144 k-points, bands at 48 k-points): 6 to 7 s each on 4 vCPUs (Intel Xeon), summing to 46 s.", "The learned potential PET-MAD, relaxation, and quasi-harmonic phonons in supercells (4-atom unit cell): 85 s on 4 vCPUs (AMD EPYC)."]}}